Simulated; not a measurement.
{"formula": "K3NaNp2S6", "space_group": "C2/m", "property": "orbital make-up of the electronic states", "method": {"name": "r²SCAN+rVV10, with Löwdin's projections of the states", "program": "our DFT code", "known_error": "In our tests on 61 crystals, our DFT code and VASP agreed within 0.05 eV on a centre and 1 point on a share nine times in ten, but another choice of orbitals often changes a share by 10 to 60% of itself, and typically moves a centre by 0.1 eV, or by 0.3 for an early metal's d and 0.7 for a metal's p."}, "notes": ["Our DFT code projects the states on free atoms' orbitals, made orthogonal by Löwdin's method, and our own script averages over energy, so counts and shares are approximate.", "A shell's centre is the mean energy of the middle 80% of its filled states, over all its element's atoms, and its marks are the means around their 10% and 90% points. Its count includes its share of the bonds, so a formally empty shell has one too.", "Energies are from the valence-band top, and states are counted down to −12 eV, or −17 for K 3p, Np 6d and S 3p. A shell may have gaps between its marks, so its centre is a mean and needn't be a level. Weight in a distant band can pull a mark far out, and the centre too.", "In reality the 5f states of Np are much changed by spin–orbit coupling and by correlation, which are left out, so their figures are only a rough guide.", "The shares of the highest filled and the lowest empty state are means over any states that are degenerate with them. Those within 0.3 eV can differ, since a flatter band nearby can outweigh that state.", "The rest of the states lies in shells that aren't named, such as most elements' outer s, or in no orbital, as between the atoms. Most metals' empty p shells aren't projected on, so their neighbours' counts and shares take in part of that weight.", "The d shell of Np is wide enough to take in part of the neighbours' states, so its weight in the filled states can be too high.", "The remaining notes are on the crystal's structure and ground state.", "A partly filled 5f shell has several states in r²SCAN, and a calculation can end in one that is up to 0.1 eV per atom above the lowest, with another gap and another ranking of the magnetic orders.", "The ground state's moments on neptunium are the spins alone, without the orbital moments that spin–orbit coupling brings. The real moments on neptunium, and their order, may be quite different, or they may vanish.", "r²SCAN puts the filled 5f levels of neptunium too high and the empty ones too low, so the real gap may be much wider than r²SCAN's.", "With spin–orbit coupling a gap in r²SCAN+rVV10 is usually too narrow, so it needn't be nearer the real one than the gap without.", "r²SCAN+rVV10 can choose the wrong magnetic order, or give one to a crystal that really has none."], "structure": {"cell": {"a": 7.074, "b": 12.248, "c": 7.592, "beta": 107.99}, "sites": [["K", "2a", 0, 0, 0], ["K", "4g", 0, 0.3431, 0], ["Na", "2d", 0, 0.5, 0.5], ["Np", "4h", 0, 0.1675, 0.5], ["S", "4i", 0.2115, 0, 0.7021], ["S", "8j", 0.2481, 0.3209, 0.7065]], "relaxed_in": "r²SCAN+rVV10", "starting_structure": "a calculated one from the Alexandria database"}, "values": {"filled_shells": {"K 3p": {"electrons_per_atom": 6.0, "centre_eV": -13.17, "lower_mark_eV": -13.3, "upper_mark_eV": -12.9}, "Np 6d": {"electrons_per_atom": 2.3, "centre_eV": null, "lower_mark_eV": null, "upper_mark_eV": -1.6}, "Np 5f": {"electrons_per_atom": 3.9, "centre_eV": -0.69, "lower_mark_eV": -1.8, "upper_mark_eV": -0.1}, "S 3p": {"electrons_per_atom": 4.8, "centre_eV": -1.81, "lower_mark_eV": -2.9, "upper_mark_eV": -0.9}}, "shares_within_0.3_eV_of_the_valence_band_top_percent": {"Np 5f": 71, "S 3p": 27, "Np 6d": 1, "the rest": 2}, "shares_within_0.3_eV_of_the_conduction_band_bottom_percent": {"Np 5f": 87, "S 3p": 6, "Np 6d": 4, "the rest": 3}, "shares_of_the_highest_filled_state_percent": {"Np 5f": 66, "S 3p": 32, "Np 6d": 1, "the rest": 1}, "shares_of_the_lowest_empty_state_percent": {"Np 5f": 90, "S 3p": 5, "Np 6d": 2, "the rest": 3}}, "ground_state": {"method": "r²SCAN+rVV10", "program": "our DFT code", "energy_above_hull_meV_per_atom": 0, "magnetic_order": "antiferromagnetic"}, "notes_on_the_results": {"notes": ["Part of Np 6d lies far down, among the s bands, which pull its lower mark down to −11.6 eV, and can pull its centre too, which comes out at −3.86 eV, so neither is given as a value.", "The highest energy at which K 3p holds most of the states is −13.04 eV, and the next band begins 0.80 eV above that."]}, "run_times": {"this_property": ["Our DFT code, r²SCAN+rVV10 single point with density of states (24 atoms, 36 k-points, 288-point k-mesh for the density of states, spin-polarised): 93 s on 16 vCPUs (AMD EPYC)."]}}